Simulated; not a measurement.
{"formula": "C6H4BO2Cl", "space_group": "C2/c", "property": "electric field gradients and quadrupole couplings", "method": {"name": "r²SCAN+rVV10", "program": "dft", "known_error": "In our tests on 74 crystals, 83 quadrupole couplings of various elements lay typically 10% from the measured ones, and within 25% four times in five, though small ones can be far off."}, "notes": ["The gradients are for atoms at rest. Vzz is the tensor's principal value of largest size. A coupling is the size of eQVzz/h, for the isotope's tabulated quadrupole moment Q (Stone, IAEA, INDC(NDS)-0833, 2021). A site's number counts its element's sites in the structure's order.", "Our tests had no ²H. Where water or a CH₃, NH₃ or NH₄ group turns, a measured coupling is an average, and can be far smaller.", "The remaining notes are on the crystal's structure and ground state.", "In a crystal of molecules, the gap in r²SCAN+rVV10 was typically 35 to 45% narrower than by G₀W₀ in our tests."], "structure": {"cell": {"a": 10.422, "b": 9.688, "c": 6.993, "beta": 119.85}, "sites": [["C", "8f", 0.0714, 0.0145, 0.2661], ["C", "8f", 0.0712, 0.2287, 0.7645], ["C", "8f", 0.1462, 0.1057, 0.7811], ["H", "8f", 0.1267, 0.3253, 0.7758], ["H", "8f", 0.2568, 0.105, 0.804], ["B", "4e", 0, 0.2273, 0.25], ["O", "8f", 0.1185, 0.149, 0.2778], ["Cl", "4e", 0, 0.407, 0.25]], "relaxed_in": "r²SCAN+rVV10", "starting_structure": "a measured one from the Crystallography Open Database"}, "values": {"sites": {"C1": {"Vzz_1e21_V_per_m2": -3.45, "asymmetry": 0.77}, "C2": {"Vzz_1e21_V_per_m2": 2.57, "asymmetry": 0.13}, "C3": {"Vzz_1e21_V_per_m2": 2.34, "asymmetry": 0.24}, "H1": {"Vzz_1e21_V_per_m2": 2.89, "asymmetry": 0.07, "isotope": "2H", "quadrupole_coupling_size_MHz": 0.2, "highest_NQR_line_MHz": 0.153}, "H2": {"Vzz_1e21_V_per_m2": 2.89, "asymmetry": 0.06, "isotope": "2H", "quadrupole_coupling_size_MHz": 0.2, "highest_NQR_line_MHz": 0.153}, "B": {"Vzz_1e21_V_per_m2": 2.02, "asymmetry": 0.17, "isotope": "11B", "quadrupole_coupling_size_MHz": 1.98, "highest_NQR_line_MHz": 0.994}, "O": {"Vzz_1e21_V_per_m2": 12.9, "asymmetry": 0.01, "isotope": "17O", "quadrupole_coupling_size_MHz": 7.96, "highest_NQR_line_MHz": 2.39}, "Cl": {"Vzz_1e21_V_per_m2": 21.4, "asymmetry": 0.26, "Vzz_axis": "along b (towards a neighbouring B)", "isotope": "35Cl", "quadrupole_coupling_size_MHz": 42.4, "highest_NQR_line_MHz": 21.4}}}, "ground_state": {"method": "r²SCAN+rVV10", "program": "dft", "energy_above_hull_meV_per_atom": 235, "magnetic_order": "none"}, "notes_on_the_results": {"notes": ["By Löwdin's projections, Cl's p orbital along the axis of Vzz holds 1.48 electrons, and the two across it 1.88 each on average. These counts move charge from anions to cations, so they compare only between sites with like neighbours, and to about 0.03 electron. In our tests such counts followed large changes of a gradient, but not always those of about 10%.", "The remaining notes are on the crystal's structure and ground state.", "Its volume ends 6% smaller than in the measured structure from which it began. The calculation leaves out thermal and zero-point expansion."]}, "run_times": {"this_property": ["r²SCAN+rVV10 single point with electric field gradients (28 atoms, 120 k-points): 7 s on 16 vCPUs (AMD EPYC).", "r²SCAN+rVV10 single point (28 atoms, 120 k-points): 11 s on 16 vCPUs (AMD EPYC).", "Together these used 4.8 vCPU-minutes."]}}